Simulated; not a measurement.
{"formula": "BaMg3Zn", "space_group": "P2_1/m", "property": "orbital make-up of the electronic states", "method": {"name": "r²SCAN, with Löwdin's projections of the states", "program": "our DFT code", "known_error": "In our tests on 61 crystals, our DFT code and VASP agreed within 0.05 eV on a centre and 1 point on a share nine times in ten, but another choice of orbitals often changes a share by 10 to 60% of itself, and typically moves a centre by 0.1 eV, or by 0.3 for an early metal's d and 0.7 for a metal's p."}, "notes": ["Our DFT code projects the states on free atoms' orbitals, made orthogonal by Löwdin's method, and our own script averages over energy, so counts and shares are approximate.", "A shell's centre is the mean energy of the middle 80% of its filled states, over all its element's atoms, and its marks are the means around their 10% and 90% points. Its count includes its share of the bonds, so a formally empty shell has one too.", "In our tests against measurement (in arXiv:1505.05245 and arXiv:2007.11150), r²SCAN put the d states of Zn and Cd 1.6 to 3.2 eV too high.", "Energies are from the Fermi level, and states are counted down to −17 eV. A shell may have gaps between its marks, so its centre is a mean and needn't be a level. Weight in a distant band can pull a mark far out, and the centre too.", "Densities of states are of both spins, and are converged to about 5%, except beside narrow peaks and in dips. Those at the Fermi level are averaged over about 0.1 eV, so beside a steep edge they take in its tail.", "The empty d shell of Ba is projected on for the shares, and not for the counts.", "The d shell of Ba is wide enough to take in part of the neighbours' states, so its weight at the Fermi level can be too high.", "These states are calculated without spin–orbit coupling, which would split Ba 5p."], "caution": "Some of these results are doubtful; see the notes after them.", "values": {"filled_shells": {"Ba 5p": {"electrons_per_atom": 6.0, "centre_eV": -13.91, "lower_mark_eV": -14.0, "upper_mark_eV": -13.8}, "Zn 3d": {"electrons_per_atom": 10.0, "centre_eV": -7.44, "lower_mark_eV": -7.5, "upper_mark_eV": -7.4}}, "states_at_the_fermi_level_per_eV_per_atom": 0.6, "mean_states_per_eV_per_atom_in_ranges_from_the_fermi_level": {"−1.5 to 0 eV": 0.5, "−0.3 to 0 eV": 0.56, "0 to 0.3 eV": 0.59, "0 to 1.5 eV": 0.5}, "shares_at_the_fermi_level_percent": {"Ba 5d": 42, "the rest": 58}, "states_at_the_fermi_level_per_eV_per_atom_of_its_element": {"Ba 5d": 1.26, "Zn 3d": 0.005}}, "structure": {"cell": {"a": 5.916, "b": 7.422, "c": 6.598, "beta": 103.06}, "sites": [["Ba", "2e", 0.1919, 0.25, 0.2207], ["Mg", "2e", 0.8009, 0.25, 0.6212], ["Mg", "4f", 0.3098, 0.0363, 0.7345], ["Zn", "2e", 0.6459, 0.25, 0.9756]], "relaxed_in": "r²SCAN", "starting_structure": "a calculated one from the Alexandria database"}, "ground_state": {"method": "r²SCAN", "program": "our DFT code", "energy_above_hull_meV_per_atom": 62, "magnetic_order": "none"}, "notes_on_the_results": {"notes": ["Within 1.5 eV of the Fermi level the density of states, per eV and atom and averaged over about 0.1 eV, is highest (0.61) at −0.40 eV. Within 1.5 eV of the Fermi level it is lowest (0.35) at +0.80 eV.", "The rest of the states lies in shells that aren't named, such as most elements' outer s, or in no orbital, as between the atoms. At the Fermi level it is so large that the named shells are a poor description. Most metals' empty p shells aren't projected on, so their neighbours' counts and shares take in part of that weight."]}, "run_times": {"this_property": ["Our DFT code, r²SCAN single point with density of states, 2 runs (10 atoms, 180 k-points, 1,080-point k-mesh for the density of states): 29 to 31 s each on 16 vCPUs (AMD EPYC).", "Of these, the runs added for the analysis of the shells (methods run: r²SCAN) used 7.7 vCPU-minutes.", "Of these, the runs added for the analysis of the Fermi level (methods run: r²SCAN) used 8.3 vCPU-minutes.", "A calculation may also rest on runs that weren't added for it."]}}